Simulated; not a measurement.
{"formula": "ZnNbO3F", "space_group": "C2/m", "property": "electric field gradients and quadrupole couplings", "method": {"name": "r²SCAN", "program": "dft", "known_error": "In our tests on 74 crystals, 83 quadrupole couplings of various elements lay typically 10% from the measured ones, and within 25% four times in five, though small ones can be far off."}, "notes": ["The gradients are for atoms at rest. Vzz is the tensor's principal value of largest size. A coupling is the size of eQVzz/h, for the isotope's tabulated quadrupole moment Q (Stone, IAEA, INDC(NDS)-0833, 2021). A site's number counts its element's sites in the structure's order.", "The remaining notes are on the crystal's structure and ground state.", "In a wide-gap oxide of Ti, V, Nb, Ta, Mo or W, the gap in r²SCAN is typically 0 to 15% below the measured edge of absorption, by our tests."], "caution": "Some of these results are doubtful; see the notes after them.", "values": {"sites": {"Zn": {"Vzz_1e21_V_per_m2": -6.57, "asymmetry": 0.56, "isotope": "67Zn", "quadrupole_coupling_size_MHz": 19.4, "highest_NQR_line_MHz": 5.51}, "Nb": {"Vzz_1e21_V_per_m2": 4.96, "asymmetry": 0.13, "Vzz_axis": "at 58° to its shortest bond (to O)", "isotope": "93Nb", "quadrupole_coupling_size_MHz": 38.4, "highest_NQR_line_MHz": 6.39}, "O1": {"Vzz_1e21_V_per_m2": 1.42, "asymmetry": 0.86, "isotope": "17O", "quadrupole_coupling_size_MHz": 0.877, "highest_NQR_line_MHz": 0.237}, "O2": {"Vzz_1e21_V_per_m2": 1.22, "asymmetry": 0.87, "isotope": "17O", "quadrupole_coupling_size_MHz": 0.754, "highest_NQR_line_MHz": 0.204}, "O3": {"Vzz_1e21_V_per_m2": 3.68, "asymmetry": 0.5, "isotope": "17O", "quadrupole_coupling_size_MHz": 2.28, "highest_NQR_line_MHz": 0.654}, "F": {"Vzz_1e21_V_per_m2": -7.66, "asymmetry": 0.05}}}, "structure": {"cell": {"a": 13.351, "b": 3.801, "c": 6.634, "beta": 107.28}, "sites": [["Zn", "4i", 0.0891, 0, 0.203], ["Nb", "4i", 0.1824, 0, 0.7856], ["O", "4i", 0.0661, 0, 0.8831], ["O", "4i", 0.1286, 0, 0.5078], ["O", "4i", 0.2748, 0, 0.1481], ["F", "4i", 0.3467, 0, 0.7843]], "relaxed_in": "r²SCAN", "starting_structure": "a calculated one from the Open Quantum Materials Database"}, "ground_state": {"method": "r²SCAN", "program": "dft", "energy_above_hull_meV_per_atom": 21, "magnetic_order": "none"}, "notes_on_the_results": {"notes": ["By Löwdin's projections, Nb's d orbitals hold 3.05 electrons, and dxy + dx²−y² − (dxz + dyz)/2 − dz² is +0.06, with z along the axis of Vzz. These counts move charge from anions to cations, so they compare only between sites with like neighbours, and to about 0.03 electron. A positive imbalance makes Vzz more positive, but uneven p orbitals, which aren't counted, often outweigh it.", "Where the asymmetry is near 1, Vzz's sign and axis say little.", "The remaining notes are on the crystal's structure and ground state.", "The crystal's relaxation began in space group P-1 with 12 atoms in the primitive cell, and ended within 0.03 Å of the higher symmetry of space group C2/m."]}, "run_times": {"this_property": ["r²SCAN single point with electric field gradients (12 atoms, 240 k-points): 9 s on 16 vCPUs (AMD EPYC).", "r²SCAN single point (12 atoms, 240 k-points): 12 s on 16 vCPUs (AMD EPYC).", "Together these used 5.6 vCPU-minutes."]}}